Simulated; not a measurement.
{"formula": "Zr2Co2Al", "space_group": "Cmmm", "property": "magnetic ground state among collinear orders", "method": {"name": "r²SCAN", "program": "dft", "known_error": "On metals of V to Ni other than oxides and halides in our tests, it told rightly whether a magnet has a net moment or is an antiferromagnet in 82 of 96, made strong magnets' net moments 14% too large on average, and gave moments to 13 of 22 that have no magnetic order. Its competing phases and elements may have used any of our builds. Put on one zero, their energies agreed within 0.13 meV per atom in nine of ten, but about one magnetic run in fifty ended in another state."}, "notes": ["The moments are spins alone, and a site's is that within a sphere whose radius is about 0.4 of its atom's shortest bond.", "r²SCAN puts the magnetic metals Cr, Fe and Co too low in energy beside many of their compounds, so one that has been made can seem unstable, most of all where that element is among its competing phases.", "Plain r²SCAN's moments in the antiferromagnetic metals that we tested were about right where the measured ones are large, but 1 to 2 μB too high where those are about 2 μB or less. Plain r²SCAN also gives moments, small or large, to many metals that have no magnetic order."], "caution": "Some of these results are doubtful; see the notes after them.", "values": {"magnetic_order": "antiferromagnetic", "kind_of_order_is_decided_in_this_method": true, "net_moment_μB_per_formula_unit": 0.0, "site_moments_μB": {"Zr": [0.11, -0.11], "Co": [0.95, -0.95]}, "list_of_orders": [{"order": "the ground state's order (spins opposed in all of the Co–Co pairs at 2.63 Å and none at 4.82 Å)", "energy_meV_per_magnetic_atom": -39}, {"order": "spins opposed in all of the Co–Co pairs at 2.63 Å and all at 4.82 Å", "energy_meV_per_magnetic_atom": -14.5}, {"order": "spins opposed in half of the Co–Co pairs at 2.63 Å and none at 4.82 Å", "energy_meV_per_magnetic_atom": -12.8}, {"order": "spins opposed in half of the Co–Co pairs at 2.63 Å and all at 4.82 Å (0.7 μB on Co)", "energy_meV_per_magnetic_atom": -8.6}, {"order": "parallel spins (0.6 μB on Co)", "energy_meV_per_magnetic_atom": 0}]}, "structure": {"cell": {"a": 4.01, "b": 13.008, "c": 3.183}, "sites": [["Zr", "4i", 0, 0.1422, 0], ["Co", "4j", 0, 0.3143, 0.5], ["Al", "2c", 0.5, 0, 0.5]], "relaxed_in": "r²SCAN", "starting_structure": "a guess, made by putting other elements into a structure that a learned potential had relaxed, and scaling its cell"}, "ground_state": {"method": "r²SCAN", "program": "dft", "energy_above_hull_meV_per_atom": 124}, "notes_on_the_results": {"notes": ["By their coarse meshes of k-points, the list's energies can be several meV off.", "Started from a learned potential's guess instead, DFT relaxes the crystal into another form, with space group Cmmm and 16.61 Å³ per atom, which is 21 meV per atom lower. That form is antiferromagnetic, with moments of up to 1.21 μB within atomic spheres.", "Another structure of this formula, one from OQMD in space group Immm, lies 57 meV per atom below the crystal.", "Spins are opposed in all of the Co–Co pairs at 2.61 Å and in none at 3.18 Å. The spins form alternating (100) layers, 2.0 Å apart.", "This is the lowest state found from 13 collinear starts. The list's distances and energies, per Co, are from rougher runs with fewer k-points, on the structure relaxed from parallel spins. With the two compared states relaxed and with the full k-points, this state lies 42 meV per Co below parallel spins. The list leaves out further states, from +4.2 up."]}}